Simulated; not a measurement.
{"film": "amorphous InGaZnO₄ of low density (5.24 g/cm³)", "defect": "one added H", "method": "Plane-wave PAW DFT in VASP 6.6.1, with the potentials In_d, Ga_d_GW, Zn, O and H, at 450 eV, in a periodic amorphous cell of about 72 metal atoms, made self-consistent at the one k-point (¼, ¼, ¼). Each run begins with a rough one in PBEsol, which in a charged cell gives a BRMIX warning, as it starts from neutral atoms. Every run is a single point at a structure that r²SCAN relaxed in our DFT code, in a cell that a learned potential had quenched. A defect's structure is a minimum from a search about one site. It needn't be the lowest there, nor its charge the stable one. The cell has one defect for about 100 O, and a uniform background cancels any charge. Its O are matched to the perfect film's by the least movement, which also names any vacant site, and a distance from the defect is from the nearest of that site and its H. r²SCAN and LAK are meta-GGAs, and HSE06 is a screened hybrid. A shift is a core electron's binding energy, as XPS sees it, less its element's mean in the perfect cell. An initial-state shift has no hole, and is that of the depth of r²SCAN's 1s level, for the metals too. A shift with the hole comes from the cost in total energy of taking an electron from one atom's O 1s, In 3d, Ga 2p or Zn 2p shell and out of the cell, while the valence electrons relax, without spin, and the atoms and the other core electrons are held. That cost less the 1s level's depth is set against its mean over eight O, or two atoms of that metal, drawn at random from the perfect cell, and the difference is added to the initial-state shift. A defect's cell is aligned with the perfect one on the levels of the half of the atoms that lie furthest from the defect. The atoms described are any hydroxyl's O, the nearest metal to any H on metal and, where electrons are trapped, the nearby metal or pair of metals whose spheres gain most s electrons in r²SCAN. Beside an H, those must also match the metals that hold the electrons in our DFT code. If that leaves no O or no metal, the most changed one is added, which is that within 4 Å whose 1s level the defect moves most, up or down. In, Ga and Zn count as bonded to O within 2.65, 2.35 and 2.5 Å, and to H within 2.45, 2.2 and 2.25, and H to O within 1.3.", "film's_making": "The film is modelled by 8 cubic, periodic and stoichiometric cells of 168 atoms, with no surface and no hydrogen of their own. A learned potential cooled each from a melt, at 10 K/ps from 1,900 to 700 K, in a swollen box that it then released, which left it less dense, with wider voids. r²SCAN relaxed the cells to zero pressure, though a cube keeps a shear stress of about 1 GPa, and aged them: it put a vacancy (neutral, and +2) or a proton at each O, or a hydride beside each metal atom, relaxed, undid that and relaxed again, and kept any form that was over 0.04 eV lower with no O–O or metal–metal bond. A wider search can still find lower ones. A sputtered or ALD film isn't made so, and its structure may differ.", "known_errors": "An initial-state shift can have the wrong sign beside a defect: in our first 450 or so defects, r²SCAN's hole added 0.4 to 1.0 eV at a hydroxyl, and took 0.3 to 1.0 eV from a metal with trapped electrons, 0.2 ± 0.1 from a hydride's metal and 0.1 ± 0.2 from an O beside a vacancy. Beside a charged defect that was alone, with no free carriers, the shifts would be roughly 0.2 eV higher for each positive charge and lower for each negative one, which can be 100% of them, and that isn't added. The few drawn atoms leave the zero of the shifts with a hole unsure by about 0.04 eV, or 8% of a shift of 0.5 eV. In five defects' cells, a cutoff of 600 eV or four k-points moved r²SCAN's shifts by at most 0.01 eV, or 2% of their mean size. Between gases, such shifts were within about 5% of those of PySCF with all electrons, though each metal had only two or three gases. No larger cell was tried, and no second code has repeated a film.", "lab_check": "Against hydroxyls' measured O 1s shifts in eight crystalline hydroxides and oxyhydroxides, r²SCAN's were 14% (0.16 eV) off on average, mostly too small, which passes our bar of 25%. LAK's and HSE06's were 12% off. In amorphous InGaZnO₄, ZnGa₂O₄ and ZnAl₂O₄, seven separations of O 1s from a metal's line, less the same in that metal's own oxide, were 92% (0.23 eV) off in r²SCAN, which misses that bar, though the sources themselves scatter by 0.1 to 0.3 eV. The shifts of metal–metal bonds in GaSe and InSe had the right sign and were 33% too small, but are too few for a test. No shift at a vacancy or a hydride was checked.", "series": "XPS shifts: added H atoms in amorphous InGaZnO₄ of low density (5.24 g/cm³)", "cell": {"name": "cell 3, site 156", "atoms_with_no_defect": "In24 Ga24 Zn24 O96", "side_Å": 13.47, "film's_density_g/cm³": 5.24}, "charge": "−1", "hydrogen_is": "H on metal", "atoms_within_4_Å_of_the_defect_or_described_below,_by_their_numbers_in_this_cell,_xyz_in_Å": "H 168: 0.00 0.00 0.00; Zn 60: 0.25 1.34 -1.16; In 2: -1.45 -1.07 0.48; O 167: -0.21 -2.50 -0.67; O 120: -0.16 1.75 1.98; O 90: 1.28 0.28 -2.36; O 157: -1.61 1.78 -1.37; In 10: 1.41 -1.67 -1.74; Ga 27: 0.40 0.20 2.80; O 76: -0.61 -1.30 2.52; O 125: -2.67 0.60 1.18; O 149: 1.37 2.68 -0.36; In 17: -1.86 2.38 0.60; O 156: 2.19 -0.27 2.48; O 87: -2.63 -1.40 -1.48; O 73: 2.92 -1.78 -0.31; Zn 68: -2.92 0.46 -1.88; Ga 31: 3.14 -1.44 1.48; Zn 50: -1.43 -2.58 -2.38; In 18: 1.26 3.28 1.71; O 164: -3.04 -2.16 1.20", "about_this_form": ["This form came from a search for H on metal, which usually isn't the lowest at this charge: in r²SCAN a hydroxyl beside a metal–metal bond is often lower."], "atoms": [{"line": "O 1s of atom 157", "is": "the most changed O within 4 Å", "neighbours_(and_how_many_O_each_metal_has)": "Zn at 1.92 Å (3 O), Zn at 1.94 Å (4 O), In at 2.08 Å (5 O)", "from_the_defect_Å": 2.77, "in_the_perfect_film": "Zn at 1.93 Å (4 O), Zn at 2.01 Å (4 O), In at 2.16 Å (5 O), In at 2.28 Å (6 O)", "moved_from_there_Å": 1.04, "initial-state_shift_in_r²SCAN_eV": -0.52, "of_which_the_change_from_the_perfect_film_eV": -0.88, "shift_with_the_hole_eV": {"r²SCAN": -0.76, "LAK": -0.76, "HSE06": -0.8}}, {"line": "Zn 2p of atom 60", "is": "the nearest metal to an H on metal", "neighbours": "O at 1.90, 1.92 and 1.93 Å; H at 1.79 Å; nearest metal In at 2.94 Å", "from_the_defect_Å": 1.79, "in_the_perfect_film": "O at 1.89, 1.90, 1.93 and 2.22 Å; nearest metal Ga at 2.92 Å", "moved_from_there_Å": 0.35, "initial-state_shift_in_r²SCAN_eV": -0.06, "of_which_the_change_from_the_perfect_film_eV": -0.1, "shift_with_the_hole_eV": {"r²SCAN": -0.32, "LAK": -0.35, "HSE06": -0.36}}], "other_atoms_within_4_Å": {"columns": "the atom (and its neighbours), its distance from the defect in Å, its initial-state shift in r²SCAN, and the change in that from the perfect film, in eV", "rows": ["In 2 (5 O and 1 H, was 6 O) 1.86 -0.25 -0.29", "O 167 (In3Zn) 2.60 -0.23 -0.17", "O 120 (In2Ga) 2.64 -0.15 0.03", "O 90 (InGaZn) 2.70 -0.06 0.01", "In 10 (5 O) 2.79 0.02 0.04", "Ga 27 (4 O) 2.83 0.23 0.10", "O 76 (InGa2) 2.90 0.20 -0.09", "O 125 (In2Ga) 2.98 -0.42 0.27", "O 149 (InGaZn) 3.03 -0.07 0.12", "In 17 (5 O) 3.08 -0.22 -0.04", "O 156 (Ga2Zn) 3.32 0.27 0.14", "O 87 (InZn3) 3.32 -0.10 0.13", "O 73 (In2GaZn) 3.44 -0.17 0.04", "Zn 68 (4 O) 3.50 -0.43 -0.26", "Ga 31 (4 O) 3.76 -0.03 0.11", "Zn 50 (4 O) 3.80 0.07 -0.04", "In 18 (5 O) 3.91 0.00 0.11", "O 164 (InGaZn) 3.92 -1.06 0.12"]}, "initial-state_shifts_in_r²SCAN_of_the_cell's_96_O": {"mean_change_from_the_perfect_film_of_the_11_within_4_Å_eV": -0.03, "greatest_eV": {"here": 1.02, "at_the_same_sites_in_the_perfect_film": 1.15}, "number_over_+0.8_eV": {"here": 6, "at_the_same_sites_in_the_perfect_film": 4}}, "rough_addition_to_the_shifts_beside_the_defect_if_it_were_alone,_with_no_background_or_free_carriers,_as_a_point_charge_in_the_film's_calculated_static_permittivity_eV": -0.25, "mean_seconds_for_one_hole_on_16_vCPUs,_with_the_last_two_starting_from_r²SCAN's_orbitals": {"the start in PBEsol": 317, "r²SCAN": 594, "LAK": 610, "HSE06": 3087}, "run_times": ["r²SCAN ground state, with core levels and field gradients, in VASP, 2 runs (168 to 169 atoms): 731 to 925 s each on 16 vCPUs (AMD EPYC, Intel Xeon).", "single points with a core hole in r²SCAN, then LAK, then HSE06, in VASP, 2 runs (169 atoms): 3,756 to 5,464 s each on 16 vCPUs (AMD EPYC).", "LAK ground state, with core levels and field gradients, in VASP (169 atoms): 738 s on 16 vCPUs (Intel Xeon).", "HSE06 ground state, with core levels and field gradients, in VASP (169 atoms): 2,806 s on 16 vCPUs (AMD EPYC)."]}